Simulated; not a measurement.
{"formula": "ScAuSn", "space_group": "F-43m", "property": "point defect", "of": {"defect": "Cr on Sc's site"}, "method": {"name": "HSE06 supercell at one k-point, with the atoms held where r²SCAN left them after a search in PBEsol, and corrected for its size", "program": "VASP 6.6.1, with our DFT code for the band gap and the permittivities, our DFT code for the step to the valence-band top, and pydefect 0.10.1 for the correction", "known_error": "Twelve levels of V to Ni in five semiconductors, none an oxide or halide, lay 0.2 eV too near the valence band on average and up to 0.75. Any check of this hybrid's levels against measurement, here or in the notes, used r²SCAN's step from the supercell's highest filled level to the valence-band top. None was repeated with the hybrid's own step, which is used here. That step is calculated in our DFT code, and is taken to be the same in VASP."}, "notes": ["Only the nearest neighbours are listed, so longer bonds may be left out.", "The remaining notes are on the crystal's structure and ground state.", "In an intermetallic compound, boride, carbide or silicide of a transition metal, the gap in r²SCAN can be too wide as well as too narrow.", "With spin–orbit coupling a gap in r²SCAN is usually too narrow, so it needn't be nearer the real one than the gap without."], "caution": "Some of these results are doubtful; see the notes after them.", "values": {"host_band_gap_eV": 0.31, "stable_charges": [0, -1, -2], "transition_levels": [{"charges": "0/-1", "above_valence_band_eV": 0.02, "below_conduction_band_eV": 0.29}, {"charges": "-1/-2", "above_valence_band_eV": 0.26, "below_conduction_band_eV": 0.04}]}, "structure": {"cell": {"a": 6.464}, "sites": [["Sc", "4a", 0, 0, 0], ["Au", "4c", 0.25, 0.25, 0.25], ["Sn", "4b", 0.5, 0.5, 0.5]], "relaxed_in": "r²SCAN", "starting_structure": "a measured one from the Crystallography Open Database"}, "ground_state": {"method": "r²SCAN", "program": "our DFT code", "energy_above_hull_meV_per_atom": 0, "magnetic_order": "none"}, "notes_on_the_results": {"notes": ["Charges from +3 to −3 were calculated, in a supercell of 48 atoms whose images lie 11.2 Å apart. There, at one mean-value k-point, away from Γ, VASP relaxed 38 defect structures with PBEsol, and then, with r²SCAN, the best at each charge that the defect held. A relaxation stops, often at its first step in the second functional, once it is predicted to gain under 4 meV more in the first or 8 meV in the second, and that gain is counted. One that runs out of steps may have up to 50 meV left. The size correction (after Kumagai and Oba) uses a static permittivity of 19.9.", "VASP then ran HSE06 on six of the defect's structures and on the perfect cell, with the atoms held. Those are the states that were stable in r²SCAN or might become so, with any other spin that lay lowest in PBEsol but that neither of the two could hold, and the hybrid hasn't tested any other charge. The valence-band top is the perfect cell's highest level, moved by HSE06's own step from its k-point to the true top, and the gap of 0.3 eV is HSE06's by our DFT code. These values leave out spin–orbit coupling, which narrows the ground state's gap by 0.14 eV. The step from the perfect cell's highest filled level to the valence-band top is 0.42 eV, by two HSE06 runs in our DFT code on r²SCAN's structures: the perfect supercell at its one k-point, and the crystal's own cell on a k-mesh. Having only one k-point shifts that level, usually downwards through the exact exchange, and counting the step from it cancels that error.", "As the Fermi level rises through the gap, the defect's charge goes from 0 to −1, then −2. (0/−1) lies 0.02 eV above the valence-band top and 0.29 eV below the conduction-band bottom. (−1/−2) lies 0.26 eV above the valence-band top and 0.04 eV below the conduction-band bottom. No positive state was found to be stable in the gap (though the crossing (+1/0) lies only 0.23 eV inside the valence band).", "Counting from the valence-band top, the study from r²SCAN's energies, in the same gap, has (0/−1) at 0.07 eV.", "At a charge of 0, with three unpaired electrons and 81% of the atoms' spin on one Cr, it has 4 Au at 2.77 Å and 6 Sn at 3.22 Å, where Sc had 4 Au at 2.80 Å and 6 Sn at 3.23 Å. At a charge of −1, with four unpaired electrons and 93% of the atoms' spin on one Cr, it has 4 Au at 2.81 Å and 6 Sn at 3.21 Å, where Sc had 4 Au at 2.80 Å and 6 Sn at 3.23 Å. At a charge of −2, with five unpaired electrons and 92% of the atoms' spin on one Cr, it has 4 Au at 2.84 Å and 6 Sn at 3.19 Å, where Sc had 4 Au at 2.80 Å and 6 Sn at 3.23 Å.", "In HSE06 some of the charge is in a band at a charge of +3 and −3, so those are left out.", "Where Cr has a partly filled d or f shell, its levels are less sure, since its structures and spins come from semilocal functionals, and a hybrid too can misplace such a shell. That near the conduction-band bottom, and at so high a charge, (−1/−2) may not lie in the gap at all, given the error of the correction for the cell's size."]}, "run_times": {"this_property": ["Our DFT code, r²SCAN single point (3 atoms, 5×5×5 k-mesh): 7 s on 4 vCPUs (AMD EPYC).", "Our DFT code, HSE06 single point with band energies (3 atoms, 6×6×6 k-mesh, bands at 1 k-point): 11 s on 16 vCPUs (AMD EPYC).", "Our DFT code, r²SCAN single point with band energies (3 atoms, 7×7×7 k-mesh, bands at 4 k-points): 8 s on 4 vCPUs (AMD EPYC).", "Our DFT code, r²SCAN DFPT Γ-point phonons, permittivity and Born charges with their ground state (3 atoms, 7×7×7 k-mesh, further k-points of its own for the field's response): 19 s on 4 vCPUs (AMD EPYC).", "pydefect, finite-size charge corrections, 47 runs: 2 to 3 s each on 4 vCPUs, summing to 1.8 min.", "Our DFT code, HSE06 single point of the perfect supercell for the step to the valence-band top (48 atoms, 1 k-point): 29 s on 16 vCPUs (Intel Xeon).", "Our DFT code, HSE06 single point with band edges for the step to the valence-band top (3 atoms, 392 k-points): 18 s on 16 vCPUs (Intel Xeon).", "Its runs, timed or not, include those on the perfect crystal, and the semilocal search for the defect's structures."]}}